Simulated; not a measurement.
{"material": "amorphous SiO₂", "defect": "Ba in place of Si", "method": "These results are calculated by density functional theory, in the hybrid HSE06 unless a key names another functional. The film is modelled by 6 periodic cells, with no surface, which were chosen from 12 for a low energy, a wide gap and few dangling bonds. First the learned potential PET-MAD-S 1.6 quenched them from the melt at about 80 K/ps, with springs to keep hot anions from pairing. r²SCAN then aged each by keeping whichever of over 100 local disturbances lowered it, and r²SCAN+rVV10 relaxed it to zero stress. Plain r²SCAN then relaxed its atoms once more. Each site is a random Si atom of a cell. The film only relaxes about the defect, and isn't melted or annealed with it, so an impurity that was there during growth may be bonded otherwise. Our plane-wave PAW DFT code relaxed each charge at fixed volume and spin, first in r²SCAN (500 eV) from distorted starts and from the neighbouring charges' structures, and then in HSE06 (450 eV) from the best of those, at the k-point (¼, ¼, ¼), with Γ too for the band edges. Spin–orbit coupling and zero-point motion are left out. Charged cells have Kumagai and Oba's correction, and vertical levels that of Gake et al., both in our own code, with the film's dielectric constants from perturbation theory in r²SCAN, at Γ in one to three of its cells.", "known_error": "In our tests, mostly on vacancies, H and main-group guests in oxides and nitrides, a site's thermodynamic level in HSE06 moved by 0.05 eV in VASP at the same structures (root mean square), by 0.2 in a cell four times as large, and by 0.2 with 60% more starts, which moved a mean of six sites by 0.1. Most hardly moved, and a few by 1 eV or more. Those starts moved HSE06's vertical levels by 0.4 eV, and formation energies in both HSE06 and r²SCAN by 0.2, apart from two sites in Si₃N₄. Where we compared them, HSE06's gaps of such cells lay from about 1.5 eV under measured ones (SiO₂ and AlN) to about 1 over (Nb₂O₅), so whether a level near an edge is in a real film's gap isn't settled.", "check_against_measurements": "In HSE06, eleven vertical levels in amorphous oxides were 0.9 eV from measured absorption, photoemission and detrapping energies (root mean square), which misses our bar of 0.6, though an absorption also has the attraction that these leave out. The error in a change was 1.2 eV, against 2.1 for predicting none. HSE06's thermodynamic levels in two silicate glasses failed against redox potentials in melts: under 80% of pairs were in order, and changes were worse than predicting none. A melt compensates each charge and these cells don't, and the errors follow the defect's charge, by about 1 eV for each unit.", "warnings": ["Some of these results are doubtful; see the notes after them."], "definitions": "A level is the Fermi level at which two relaxed charges are equal in energy, whatever barrier lies between them. A vertical level keeps the atoms of its first charge, and has no attraction between electron and hole. Each method's edges are its own highest filled and lowest empty levels of the same cell with nothing added. They can be tail states, and they and the film's own traps can lie on the miscoordinated atoms that a fast quench leaves. U is the level at which a charge gains an electron less that at which it loses one. It is given only at sites where every carrier is on or beside the defect, and the spin on the Ba changes in both steps with no bond between anions made or broken, so its mean needn't be the difference of the mean levels. A carrier counts as spread if under about half of it lies in a sphere of 15 atoms' volume. So small a cell can't hold a shallow, hydrogen-like state. A state with no unpaired electron is spin-restricted. Each method has its own state of each charge, which is the lowest that it found, except that one with a spread carrier has to be 0.7 eV lower to count, and one with a carrier trapped elsewhere 0.5 eV. Charges that weren't tried can be lower, as the film itself can trap further carriers. A bond is any contact within 0.45 Å of the covalent radii's sum that no third atom bridges at over 80°. Formation energies have the Fermi level at the method's own valence edge, and exchange atoms with bcc Ba and Si. They leave out what the glass itself gained, where undoing the defect shows a gain. If the Ba held all the change, its formal valence would be the charge plus 4. An atom's spin or share is that in its Voronoi cell.", "charges_tried": ["0", "−1", "−2"], "site": "2 of 6", "place_angstrom": [9.37, 1.3, 7.03], "bonds_of_the_Si_that_was_there_in_r2scan": "O at 1.59, O at 1.61, O at 1.61, O at 1.62 Å", "the_host_cells_atoms_by_number_of_bonds_in_r2scan": {"O": {"2": 72}, "Si": {"4": 36}}, "structure_before_relaxing_made_from_the_r2scan_host": {"lattice_angstrom": [[11.727, 0.015, -0.007], [0.015, 11.403, 0.171], [-0.007, 0.171, 11.573]], "positions_angstrom": {"O1": [3.82, 2.45, 1.67], "O2": [4.86, 1.62, 11.24], "O3": [5.85, 9.45, 1.54], "O4": [7.17, 10.68, 3.38], "O5": [0.85, 3.22, 7.81], "O6": [8.36, 8.76, 2.03], "O7": [6.43, 3.31, 5.99], "O8": [9.11, 4.17, 11.43], "O9": [11.18, 3.27, 10.03], "O10": [3.22, 9.47, 1.35], "O11": [8.32, 3.77, 4.19], "O12": [1.16, 5.36, 11.24], "O13": [7.91, 1.78, 7.53], "O14": [8.79, 6.46, 0.84], "O15": [11.63, 5.28, 2.88], "O16": [5.78, 6.83, 11.23], "O17": [3.09, 5.37, 9.44], "O18": [7.32, 2.04, 10.7], "O19": [3.64, 5.29, 0.4], "O20": [8.17, 5.28, 6.36], "O21": [9.35, 11.15, 6.89], "O22": [2.46, 0.52, 0.26], "O23": [4.16, 6.84, 4.23], "O24": [1.59, 3.27, 2.78], "O25": [9.71, 1.6, 11.51], "O26": [4.35, 0.02, 2.32], "O27": [10.11, 4.2, 7.78], "O28": [1.82, 3.36, 5.32], "O29": [9.74, 2.1, 5.67], "O30": [3.39, 2.97, 7.4], "O31": [10.5, 1.63, 8.13], "O32": [2.71, 7.66, 7.98], "O33": [7.91, 6.12, 9.99], "O34": [2.26, 5.29, 6.94], "O35": [10.15, 9.5, 11.03], "O36": [11.37, 3.28, 1.02], "O37": [10.45, 6.17, 10.46], "O38": [9.48, 6.71, 3.33], "O39": [6.07, 1.78, 3.05], "O40": [0.41, 8.67, 6.94], "O41": [2.91, 10.07, 10.35], "O42": [8.49, 11.21, 10.05], "O43": [2.39, 10.21, 7.74], "O44": [5.48, 5.63, 2.1], "O45": [10.49, 5.0, 5.21], "O46": [3.56, 0.79, 8.89], "O47": [9.61, 8.83, 5.98], "O48": [8.69, 1.38, 3.32], "O49": [3.83, 4.37, 3.79], "O50": [10.86, 8.05, 1.54], "O51": [5.88, 4.16, 11.47], "O52": [2.65, 8.63, 5.55], "O53": [0.72, 6.24, 8.84], "O54": [0.58, 7.9, 10.9], "O55": [0.8, 9.96, 0.5], "O56": [4.88, 9.89, 8.46], "O57": [7.2, 9.56, 7.13], "O58": [11.51, 7.32, 4.8], "O59": [6.25, 5.4, 4.52], "O60": [7.83, 11.16, 0.94], "O61": [7.63, 8.71, 10.56], "O62": [7.03, 0.81, 5.27], "O63": [10.34, 6.71, 7.13], "O64": [10.8, 2.86, 3.47], "O65": [5.33, 1.24, 7.14], "O66": [3.54, 1.84, 4.09], "O67": [5.32, 2.93, 9.14], "O68": [4.46, 9.29, 3.81], "O69": [5.12, 8.33, 6.26], "O70": [9.31, 9.15, 8.58], "O71": [6.15, 7.63, 8.66], "O72": [2.7, 3.19, 10.94], "Si73": [8.33, 0.85, 11.11], "Si74": [0.28, 6.41, 10.38], "Si75": [0.06, 3.68, 2.53], "Si76": [5.88, 2.74, 10.65], "Si77": [4.47, 9.85, 2.3], "Si78": [10.8, 6.07, 4.03], "Si79": [5.82, 8.86, 7.63], "Si80": [11.47, 8.79, 0.22], "Si81": [6.67, 1.8, 6.49], "Si82": [3.46, 10.57, 8.91], "Si83": [10.33, 3.1, 11.4], "Si84": [8.88, 9.63, 10.06], "Si85": [6.84, 7.34, 10.1], "Si86": [11.11, 3.1, 8.43], "Si87": [3.4, 1.83, 0.23], "Si88": [8.82, 9.66, 7.13], "Si89": [2.02, 8.8, 7.04], "Si90": [7.33, 9.98, 1.93], "Si91": [4.92, 5.55, 3.63], "Si92": [2.36, 10.31, 0.25], "Si93": [4.12, 8.26, 4.99], "Si94": [10.93, 7.91, 6.2], "Si95": [4.49, 1.52, 2.82], "Si96": [7.23, 0.81, 3.68], "Si97": [7.3, 4.45, 5.26], "Si98": [9.41, 2.56, 4.17], "Si99": [9.04, 5.75, 11.09], "Si100": [2.69, 3.24, 3.97], "Si101": [2.24, 6.15, 8.3], "Si102": [2.64, 4.81, 10.9], "Si103": [4.38, 2.0, 8.19], "Si104": [9.36, 7.51, 1.93], "Si105": [5.25, 5.38, 0.51], "Si106": [9.77, 5.28, 6.65], "Si107": [2.07, 3.68, 6.87], "Ba108": [9.37, 1.3, 7.03]}}, "gap_in_hse06_ev": 7.51, "gap_in_r2scan_ev": 6.36, "levels": [{"charges": "0/−1", "above_valence_edge_in_hse06_ev": 4.31, "below_conduction_edge_in_hse06_ev": 3.21, "above_valence_edge_in_r2scan_ev": 3.59, "notes_on_hse06": ["Here a carrier lies mainly on the film's atoms beyond the defect's first neighbours at charge −1, in a trap that the film has anyway or that the defect made."]}, {"charges": "−1/−2", "above_valence_edge_in_hse06_ev": 4.75, "below_conduction_edge_in_hse06_ev": 2.77, "above_valence_edge_in_r2scan_ev": 3.5, "notes_on_hse06": ["Here a carrier lies mainly on the film's atoms beyond the defect's first neighbours at charge −1, in a trap that the film has anyway or that the defect made."]}], "vertical_levels": [{"from_charge": "−2", "to_charge": "−1", "above_valence_edge_in_hse06_ev": 2.71, "below_conduction_edge_in_hse06_ev": 4.8}], "states_in_hse06": [{"charge": "0", "unpaired_electrons": 0, "carriers": "on or beside the defect", "lowest_of_the_charges_tried_at_fermi_levels": "below 4.31 eV", "formation_energy_in_r2scan_ev": 5.32, "bonds_of_the_added_Ba": "O at 2.31, O at 2.38, O at 2.75 Å", "new_bonds_between_anions": ["O13–O21 at 1.42 Å"], "other_minima": [{"uncorrected_energy_over_this_in_hse06_ev": 0.13, "unpaired_electrons": 0, "carriers": "some trapped elsewhere in the film"}, {"uncorrected_energy_over_this_in_hse06_ev": 0.9, "unpaired_electrons": 2, "carriers": "some trapped elsewhere in the film"}], "unpaired_electrons_tried_in_either_method": [0, 2], "starts": {"HSE06": 3, "r²SCAN": 21}, "largest_force_ev_per_angstrom": 0.018, "relaxed_positions_of_atoms_that_moved_over_0.15_angstrom": {"O1": [3.41, 2.24, 1.8], "O2": [4.85, 1.67, 11.47], "O3": [5.75, 9.63, 1.42], "O4": [7.01, 10.64, 3.4], "O5": [1.18, 3.54, 8.18], "O6": [8.19, 8.72, 2.03], "O7": [7.06, 3.08, 6.47], "O9": [11.04, 3.21, 9.92], "O10": [3.18, 9.4, 1.2], "O11": [8.1, 3.82, 4.15], "O13": [8.24, 0.74, 7.4], "O14": [8.94, 6.55, 0.75], "O15": [11.64, 5.39, 2.73], "O16": [5.86, 6.81, 11.45], "O17": [3.23, 5.54, 9.54], "O18": [7.32, 2.06, 10.86], "O21": [8.97, 11.24, 6.73], "O22": [2.45, 0.49, 0.09], "O23": [4.05, 6.59, 4.45], "O24": [1.21, 3.15, 3.12], "O26": [3.94, -0.22, 2.62], "O27": [10.38, 4.09, 7.57], "O28": [1.76, 3.33, 5.6], "O29": [9.83, 2.05, 5.21], "O30": [3.65, 2.93, 7.36], "O31": [11.29, 1.52, 7.88], "O34": [2.59, 5.35, 7.02], "O36": [11.61, 3.31, 0.84], "O37": [10.48, 6.12, 10.28], "O39": [5.68, 1.63, 3.07], "O41": [2.82, 10.03, 10.21], "O43": [2.4, 10.3, 7.61], "O44": [5.45, 5.5, 2.35], "O45": [10.55, 5.03, 5.07], "O47": [9.73, 9.0, 6.05], "O48": [8.3, 1.5, 3.1], "O49": [3.62, 4.2, 3.82], "O50": [10.81, 8.24, 1.64], "O51": [5.9, 4.16, 11.69], "O53": [0.86, 6.4, 8.82], "O57": [7.17, 9.32, 7.17], "O59": [5.96, 4.96, 4.94], "O62": [6.8, 0.75, 5.21], "O64": [10.25, 3.17, 2.86], "O65": [5.69, 1.19, 7.47], "O66": [3.18, 1.69, 4.23], "O67": [5.32, 2.96, 9.36], "O68": [4.52, 8.87, 3.6], "O70": [9.31, 9.32, 8.61], "O71": [6.01, 7.54, 8.79], "Si75": [-0.1, 3.76, 2.39], "Si76": [5.89, 2.76, 10.86], "Si77": [4.36, 9.73, 2.25], "Si79": [5.75, 8.71, 7.66], "Si81": [7.0, 1.49, 6.6], "Si86": [11.35, 3.01, 8.35], "Si91": [4.81, 5.3, 3.85], "Si93": [4.13, 8.1, 4.96], "Si95": [4.1, 1.33, 2.94], "Si96": [6.97, 0.8, 3.62], "Si97": [7.34, 4.32, 5.47], "Si98": [9.18, 2.62, 3.92], "Si100": [2.45, 3.15, 4.15], "Si101": [2.4, 6.25, 8.35], "Si103": [4.57, 1.99, 8.29], "Si105": [5.27, 5.37, 0.73], "Si106": [9.9, 5.22, 6.56], "Si107": [2.3, 3.75, 7.07], "Ba108": [11.53, 0.5, 5.82]}}, {"charge": "−1", "unpaired_electrons": 1, "carriers": "some trapped elsewhere in the film", "lowest_of_the_charges_tried_at_fermi_levels": "above 4.31 eV and below 4.75 eV", "formation_energy_in_r2scan_ev": 8.91, "correction_included_in_hse06_ev": 0.32, "bonds_of_the_added_Ba": "O at 2.29, O at 2.49, O at 2.73, O at 2.98 Å", "atoms_with_most_spin": [{"atom": "O13", "spin": 0.93, "from_the_added_atom_angstrom": 3.8, "bonds": "Si at 1.71 Å"}], "other_minima": [{"uncorrected_energy_over_this_in_hse06_ev": 0.57, "unpaired_electrons": 1, "carriers": "on or beside the defect"}], "unpaired_electrons_tried_in_either_method": [1], "starts": {"HSE06": 4, "r²SCAN": 13}, "largest_force_ev_per_angstrom": 0.018, "relaxed_positions_of_atoms_that_moved_over_0.15_angstrom": {"O1": [3.46, 2.21, 1.78], "O2": [4.84, 1.68, 11.38], "O3": [5.79, 9.67, 1.45], "O5": [1.38, 3.47, 8.22], "O6": [8.22, 8.71, 1.98], "O7": [6.91, 3.1, 6.25], "O10": [3.22, 9.41, 1.13], "O11": [8.25, 4.04, 4.12], "O13": [8.37, 2.17, 7.98], "O14": [8.94, 6.49, 0.77], "O16": [5.83, 6.81, 11.41], "O17": [3.23, 5.6, 9.63], "O18": [7.33, 2.08, 10.98], "O19": [3.65, 5.32, 0.59], "O20": [8.33, 5.29, 6.48], "O21": [8.58, 11.41, 7.05], "O22": [2.44, 0.5, 0.06], "O23": [3.98, 6.55, 4.35], "O24": [1.4, 3.3, 3.1], "O26": [3.91, -0.24, 2.61], "O27": [10.6, 4.27, 7.7], "O28": [1.89, 3.37, 5.62], "O29": [9.18, 2.02, 5.52], "O30": [3.86, 2.84, 7.26], "O31": [11.34, 1.63, 7.93], "O34": [2.78, 5.29, 7.1], "O37": [10.47, 6.12, 10.28], "O39": [5.71, 1.56, 3.02], "O40": [0.46, 8.82, 6.85], "O41": [2.88, 10.09, 10.15], "O43": [2.47, 10.3, 7.56], "O44": [5.51, 5.52, 2.31], "O46": [3.89, 0.75, 8.73], "O47": [9.74, 9.24, 6.08], "O48": [8.31, 1.63, 3.07], "O49": [3.85, 4.11, 3.87], "O50": [10.82, 8.2, 1.56], "O51": [5.86, 4.17, 11.63], "O53": [0.87, 6.28, 8.8], "O56": [4.88, 9.73, 8.35], "O57": [7.17, 9.13, 7.04], "O58": [11.39, 7.49, 4.75], "O59": [6.11, 5.22, 4.89], "O60": [7.98, 11.16, 1.03], "O63": [10.33, 6.86, 7.09], "O64": [10.59, 2.84, 3.49], "O65": [6.09, 1.1, 7.46], "O66": [3.22, 1.66, 4.22], "O67": [5.44, 2.95, 9.27], "O68": [4.5, 8.85, 3.58], "O69": [5.05, 8.11, 6.21], "O70": [9.25, 9.34, 8.57], "O71": [6.01, 7.46, 8.74], "Si75": [-0.08, 3.68, 2.62], "Si77": [4.37, 9.73, 2.23], "Si79": [5.76, 8.6, 7.59], "Si81": [7.56, 1.53, 6.62], "Si82": [3.57, 10.59, 8.76], "Si86": [11.51, 3.1, 8.44], "Si88": [8.61, 9.83, 7.16], "Si91": [4.9, 5.33, 3.83], "Si92": [2.36, 10.29, 0.06], "Si93": [4.08, 8.05, 4.92], "Si94": [10.89, 8.07, 6.2], "Si95": [4.14, 1.29, 2.93], "Si96": [7.02, 0.82, 3.67], "Si97": [7.38, 4.39, 5.47], "Si98": [9.09, 2.66, 4.07], "Si100": [2.59, 3.16, 4.18], "Si101": [2.42, 6.21, 8.36], "Si102": [2.68, 4.91, 11.01], "Si103": [4.9, 1.91, 8.12], "Si105": [5.27, 5.37, 0.71], "Si106": [9.93, 5.32, 6.7], "Si107": [2.5, 3.68, 7.1], "Ba108": [11.09, 0.48, 5.97]}}, {"charge": "−2", "unpaired_electrons": 0, "lowest_of_the_charges_tried_at_fermi_levels": "above 4.75 eV", "formation_energy_in_r2scan_ev": 12.41, "correction_included_in_hse06_ev": 1.19, "bonds_of_the_added_Ba": "O at 2.45, O at 2.46, O at 2.46, O at 2.59, O at 2.96, O at 3.17 Å", "unpaired_electrons_tried_in_either_method": [0], "starts": {"HSE06": 2, "r²SCAN": 11}, "largest_force_ev_per_angstrom": 0.025, "relaxed_positions_of_atoms_that_moved_over_0.15_angstrom": {"O1": [3.62, 2.3, 1.89], "O2": [4.9, 1.69, 11.48], "O3": [5.76, 9.69, 1.46], "O5": [1.46, 3.43, 8.29], "O6": [8.24, 8.86, 1.84], "O7": [6.73, 2.99, 6.1], "O8": [9.29, 4.28, 11.52], "O9": [11.15, 3.39, 9.93], "O11": [7.95, 3.93, 3.87], "O12": [1.25, 5.48, 11.31], "O13": [8.46, 1.34, 7.47], "O14": [8.9, 6.62, 0.67], "O15": [11.57, 5.4, 2.48], "O16": [5.95, 6.85, 11.44], "O17": [3.31, 5.53, 9.66], "O18": [7.33, 2.17, 10.77], "O19": [3.72, 5.41, 0.61], "O20": [8.49, 4.9, 6.3], "O21": [9.17, 10.25, 5.72], "O23": [3.99, 6.62, 4.35], "O24": [1.28, 3.27, 3.11], "O26": [4.01, -0.14, 2.65], "O27": [10.75, 3.42, 7.38], "O28": [1.81, 3.45, 5.6], "O29": [9.71, 2.81, 5.38], "O30": [3.79, 2.83, 7.19], "O31": [11.79, 1.22, 8.5], "O32": [2.86, 7.69, 8.0], "O34": [2.8, 5.29, 7.11], "O35": [10.17, 9.53, 10.77], "O36": [11.67, 3.23, 0.83], "O37": [10.53, 6.2, 10.3], "O38": [9.49, 6.9, 3.15], "O39": [5.81, 1.59, 3.32], "O40": [0.44, 8.26, 6.97], "O42": [8.36, 11.26, 10.19], "O44": [5.54, 5.55, 2.35], "O45": [10.5, 4.86, 4.64], "O47": [9.55, 7.84, 6.55], "O48": [8.45, 1.41, 3.54], "O49": [3.75, 4.2, 3.84], "O50": [10.82, 8.33, 1.43], "O51": [5.88, 4.21, 11.65], "O53": [0.96, 6.25, 8.87], "O55": [0.78, 10.07, 0.33], "O56": [4.81, 9.8, 8.32], "O57": [7.19, 9.06, 7.18], "O59": [6.04, 5.2, 4.94], "O60": [7.82, 11.38, 1.07], "O61": [7.69, 8.69, 10.27], "O62": [6.81, 0.5, 5.47], "O63": [10.94, 5.76, 6.84], "O64": [10.31, 2.99, 2.81], "O65": [5.83, 1.15, 7.67], "O66": [3.22, 1.74, 4.28], "O67": [5.18, 3.0, 9.36], "O68": [4.45, 8.94, 3.65], "O69": [5.05, 8.15, 6.23], "O70": [9.35, 9.67, 8.34], "O71": [5.91, 7.47, 8.8], "O72": [2.8, 3.32, 11.14], "Si75": [-0.07, 3.75, 2.36], "Si76": [5.87, 2.81, 10.81], "Si78": [10.8, 6.13, 3.74], "Si79": [5.73, 8.63, 7.64], "Si80": [11.45, 8.91, 0.05], "Si81": [7.11, 1.51, 6.74], "Si84": [8.86, 9.77, 9.85], "Si86": [11.7, 2.78, 8.53], "Si88": [8.78, 9.25, 6.84], "Si90": [7.26, 10.13, 1.92], "Si91": [4.87, 5.37, 3.85], "Si93": [4.05, 8.09, 4.97], "Si94": [11.03, 7.27, 6.3], "Si95": [4.24, 1.37, 3.07], "Si96": [7.06, 0.69, 3.92], "Si97": [7.33, 4.28, 5.35], "Si98": [9.14, 2.83, 3.89], "Si100": [2.51, 3.21, 4.16], "Si101": [2.5, 6.17, 8.41], "Si102": [2.75, 4.94, 11.07], "Si103": [4.6, 1.94, 8.25], "Si104": [9.35, 7.7, 1.78], "Si105": [5.33, 5.43, 0.73], "Si106": [10.1, 4.39, 6.21], "Si107": [2.45, 3.7, 7.06], "Ba108": [10.58, 0.62, 6.45]}}], "notes_on_the_results": {"warnings": ["HSE06 often shares a hole between two O in silica, as at five of our six sites of Al there, where spin resonance finds it on one."]}}